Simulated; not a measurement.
{"formula": "Ga3O3(PO4)", "space_group": "R3m", "property": "electronic permittivity and Born charges", "method": {"name": "HSE06 perturbation theory, with the ions held, on the structure from r²SCAN", "program": "dft", "known_error": "In our tests of HSE06 on 19 crystals without moments, the electronic permittivity was typically 2% from the measured one, and at worst 35% too low."}, "notes": ["The indices and the reflectance, at normal incidence, hold well below the gap and above the vibrations, and the polarisability is by Clausius and Mossotti's relation. A single permittivity is a mean over directions, and the single index and the reflectance follow from the mean electronic permittivity. The principal indices are listed lowest first, and the birefringence is their spread.", "Tensors have x along a and y in the plane of a and b, and a Born tensor is that of the atom at its site's listed position, with a row for each direction of the field. An element's sites are numbered in the structure's order.", "The structure's stability wasn't tested in HSE06.", "The remaining notes are on the crystal's structure and ground state.", "The gap in r²SCAN is typically 20 to 30% too narrow, by our tests."], "structure": {"cell": {"a": 7.904, "c": 6.739}, "sites": [["Ga", "9b", 0.1299, 0.8701, 0], ["P", "3a", 0, 0, 0.5894], ["O", "3a", 0, 0, 0.8238], ["O", "9b", 0.207, 0.793, 0.772], ["O", "9b", 0.2265, 0.7735, 0.1965]], "relaxed_in": "r²SCAN", "starting_structure": "a measured one from the Crystallography Open Database"}, "values": {"electronic_permittivity": 3.09, "refractive_index": 1.76, "principal_refractive_indices": [1.754, 1.754, 1.767], "birefringence": 0.013, "reflectance_below_the_gap": 0.076, "electronic_polarisability_Å3_per_formula_unit": 11.9, "electronic_permittivity_tensor": [[3.08, 0, 0], [0, 3.08, 0], [0, 0, 3.12]], "born_charges_e": [{"site": "Ga", "mean": 3.17, "tensor": [[3.31, -0.26, 0.11], [-0.26, 3.01, -0.06], [0.06, -0.04, 3.18]]}, {"site": "P", "mean": 3.9, "tensor": [[3.88, 0, 0], [0, 3.88, 0], [0, 0, 3.93]]}, {"site": "O1", "mean": -2.13, "tensor": [[-1.66, 0, 0], [0, -1.66, 0], [0, 0, -3.07]]}, {"site": "O2", "mean": -1.91, "tensor": [[-1.89, -0.09, 0.47], [-0.09, -1.98, -0.27], [0.46, -0.27, -1.87]]}, {"site": "O3", "mean": -1.85, "tensor": [[-2.36, 0.67, -0.59], [0.67, -1.58, 0.34], [-0.69, 0.4, -1.6]]}]}, "ground_state": {"method": "r²SCAN", "program": "dft", "energy_above_hull_meV_per_atom": 0, "magnetic_order": "none"}, "run_times": {"this_property": ["HSE06 single point (11 atoms, 3×3×3 k-mesh): 9 s on 16 vCPUs (AMD EPYC).", "HSE06 DFPT permittivity and Born charges with their ground state (11 atoms, 3×3×3 k-mesh, 4×4×4 k-mesh for the field's response in a reduced basis, 3×3×3 k-mesh for the exact exchange in that response): 10 min on 16 vCPUs (AMD EPYC).", "Together these used 2.8 vCPU-hours."]}}